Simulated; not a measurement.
{"formula": "Sc2Ni2Sn", "space_group": "P4/mbm", "property": "thermal expansion", "method": {"name": "the quasi-harmonic approximation to first order (Grüneisen's relation), by finite displacements in r²SCAN", "program": "The DFT code for the forces and stresses, with our own scripts for the phonons and their sums", "known_error": "In our test of r²SCAN on 24 metals, mostly elements, the mean coefficient near 300 K was typically 10% from the measured one, and nine in ten were within 27%, while along an axis r²SCAN and PBEsol differed by up to 7 × 10⁻⁶/K in seven metals, and by 17 in a layered one."}, "notes": ["The phonons are frozen waves at one special wavevector, in a supercell of 40 atoms, with the crystal pulled and pushed by up to 0.8%.", "The modes and the stiffness are kept as at 0 K, so above 300 K a real crystal's coefficient usually rises further than these do.", "The full quasi-harmonic approximation, which lets the crystal soften as it swells, is no surer than the first order. Here the full approximation takes each frequency as a straight line in the strain. In our test on seven cubic crystals, a fifth to a third of its rise over the first-order value came from that simplification.", "In our test, a finer set of wavevectors typically moved the Grüneisen parameter of a group of modes by under 0.1, but by up to 0.4, and its mean frequency by up to 6%.", "The listed modes are at the volume of 0 K, and their Grüneisen parameters are for pressure from all sides. A single mode's is less sure than a group's, above all at a low frequency.", "In a metal the axes are much less sure than their mean.", "Left out are defects, melting and other changes of phase, and any anharmonicity beyond the modes' shift with strain.", "In our test the first-order coefficient in plain r²SCAN was 15% too low for Ti, and 11% for Cu.", "A mean coefficient is over the directions, and at one temperature unless a range is named. The bulk moduli are Reuss's bound. Those at 0 and 300 K are the static lattice's at those temperatures' volumes, so they have only the softening that comes from swelling. The modes are grouped by frequency, and their Grüneisen parameters are weighted by heat capacity. Those, the thermal pressures and any compliances are at the volume of 0 K with zero-point motion, and the mean coefficient is the thermal pressure over three times the modulus there.", "Wavevectors q are in the reciprocal axes of the conventional cell.", "The values leave out spin–orbit coupling."], "caution": "Some of these results are doubtful; see the notes after them.", "structure": {"cell": {"a": 7.08, "c": 3.356}, "sites": [["Sc", "4g", 0.1693, 0.6693, 0], ["Ni", "4h", 0.3762, 0.8762, 0.5], ["Sn", "2b", 0, 0, 0.5]], "relaxed_in": "r²SCAN", "starting_structure": "a measured one from the Crystallography Open Database"}, "values": {"mean_linear_expansion_at_300_K_1e-6_per_K": 12.9, "expansion_by_axis_at_300_K_1e-6_per_K": {"a": 9.1, "b": 9.1, "c": 20}, "thermal_pressure_by_axis_at_300_K_MPa_per_K": {"a": 4.1, "b": 4.1, "c": 4.4}, "compliances_at_0_K_per_TPa": {"S11 + S12": 7.21, "S13": -4.68, "S33": 13.5}, "mean_linear_expansion_by_temperature_1e-6_per_K": {"100 K": 8.8, "200 K": 12.1, "300 K": 12.9, "400 K": 13.2, "500 K": 13.4, "700 K": 13.5, "1000 K": null, "1300 K": null}, "mean_linear_expansion_from_300_to_1000_K_1e-6_per_K": null, "fully_quasi_harmonic_expansion_at_300_K_1e-6_per_K": 13.8, "electrons_part_of_expansion_1e-6_per_K": 0.1, "mean_gruneisen_parameter_at_300_K": 1.78, "mean_frequency_by_third_of_the_modes_cm-1": {"lowest": 100, "middle": 155, "highest": 212}, "gruneisen_parameter_by_third_of_the_modes": {"lowest": 1.6, "middle": 1.8, "highest": 2.0}, "part_of_mean_expansion_by_third_of_the_modes_1e-6_per_K": {"lowest": 3.9, "middle": 4.3, "highest": 4.6}, "thermal_pressure_at_300_K_MPa_per_K": 4.2, "zero_point_swelling_percent_of_volume": 0.46, "volume_at_300_K_Å3_per_atom": 17.04, "density_at_300_K_g_per_cm3": 6.35, "static_bulk_modulus_GPa": 111, "bulk_modulus_at_0_K_GPa": 109, "bulk_modulus_at_300_K_GPa": 106, "heat_capacity_at_constant_pressure_at_300_K_J_per_K_mol_atoms": 24.6, "specific_heat_at_300_K_J_per_g_K": 0.378, "electrons_part_of_heat_capacity_J_per_K_mol_atoms": 0.4, "calculated_wavevectors": [{"at": "q = (1/2, 1/2, 1/4)", "modes_as_cm-1_and_gruneisen_parameter": [[78, 1.7], [78, 1.7], [88, 1.3], [88, 1.3], [101, 1.5], [101, 1.5], [109, 1.7], [109, 1.7], [124, 1.6], [124, 1.6], [127, 1.6], [127, 1.6], [131, 2.4], [131, 2.4], [141, 1.7], [141, 1.7], [187, 1.67], [187, 1.67], [190, 1.85], [190, 1.85], [195, 1.95], [195, 1.95], [201, 2.04], [201, 2.04], [216, 2.17], [216, 2.17], [220, 1.75], [220, 1.75], [230, 2.16], [230, 2.16]]}]}, "measured": ["Measured: volume 17.00 Å³/atom (diffraction)."], "ground_state": {"method": "r²SCAN", "program": "dft", "energy_above_hull_meV_per_atom": 12, "magnetic_order": "none"}, "notes_on_the_results": {"notes": ["The wavevectors were chosen by the learned potentials PET-OMAD and PET-MAD, which give 12.9 and 22.4 × 10⁻⁶/K for the mean coefficient at 300 K, on structures that the potentials relaxed and DFT didn't. In our tests such a set typically missed a denser one's mean coefficient by 1%, and one time in ten by 4%, and an axis by three times as much.", "By 1000 K its length along an axis has changed by over 1.7%, beyond which this first-order theory isn't trusted. At face value, and if the crystal stays solid, its mean coefficients in 10⁻⁶/K are 13.7 at 1000 K, 13.8 at 1300 K and an average of 13.5 from 300 to 1000 K, none of which is counted as a result.", "No mode at these wavevectors has a negative Grüneisen parameter.", "In DFT the crystal has no imaginary mode at the wavevectors that were calculated for these numbers, near the volume that zero-point motion gives it. The electrons are smeared by 0.25 eV, which can hide an instability that comes from states near the Fermi level. The crystal is stable throughout the zone in the learned potentials PET-OMAD, PET-MAD and PET-OMat, on structures that the potentials relaxed and DFT didn't.", "A separate calculation of its harmonic spectrum, by frozen waves, found no imaginary mode at its own wavevectors.", "The remaining notes are on the crystal's structure and ground state.", "Learned potentials relaxed some other structures of this formula and put them higher, and DFT didn't calculate them, so one may still be lower."]}, "run_times": {"this_property": ["The learned potential PET-OMAD, relaxation, and quasi-harmonic phonons in supercells (10-atom unit cell): 1.9 min on 4 vCPUs (AMD EPYC).", "The learned potential PET-MAD, relaxation, and quasi-harmonic phonons in supercells (10-atom unit cell): 2.8 min on 4 vCPUs (AMD EPYC).", "The learned potential PET-OMat, relaxation, and quasi-harmonic phonons in supercells (10-atom unit cell): 1.9 min on 4 vCPUs (AMD EPYC).", "r²SCAN single point, 14 runs (10 atoms, 350 k-points): 13 to 17 s each on 4 vCPUs (AMD EPYC), summing to 3.5 min.", "r²SCAN single point, 12 runs (40 atoms, 48 k-points): 54 to 91 s each on 16 vCPUs (AMD EPYC), summing to 13 min.", "Together these used 4.2 vCPU-hours."]}}